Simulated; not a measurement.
{"formula": "YPO4", "space_group": "I4_1/amd", "property": "relaxed structure and ground state", "method": {"name": "vdW-DF2", "program": "VASP 6.6.1", "in_general": "The crystal is relaxed with density functional theory in VASP, a plane-wave PAW code, using vdW-DF2, a nonlocal van der Waals functional, with spin. DFT starts from a learned potential's guess (PET-MAD or PET-OMat) where that lies near the starting structure, and from the starting structure too where the guess goes far. A few collinear magnetic orders are tried wherever a moment survives, and the relaxation keeps the starting symmetry unless such an order lowers it. All this is at 0 K, for perfectly ordered crystals, without zero-point energy, spin–orbit coupling or a Hubbard U. VASP gives the energies, forces and stresses, and our own optimiser moves the atoms and the cell, with the stress corrected for the finite cutoff."}, "structure": {"origin_choice": 2, "cell": {"a": 7.013, "c": 6.165}, "sites": [["Y", "4a", 0, 0.75, 0.125], ["P", "4b", 0, 0.25, 0.375], ["O", "16h", 0, 0.0759, 0.2158]], "relaxed_in": "vdW-DF2", "starting_structure": "a measured one from the Crystallography Open Database", "before_relaxation": {"space_group": "I4_1/amd", "origin_choice": 2, "cell": {"a": 6.882, "c": 6.018}, "sites": [["Y", "4a", 0, 0.75, 0.125], ["P", "4b", 0, 0.25, 0.375], ["O", "16h", 0, 0.0749, 0.2147]]}}, "values": {"volume_Å3_per_atom": 12.63, "density_g_per_cm3": 4.03, "formation_energy_eV_per_atom": -3.199, "band_gap_eV": 5.65, "least_direct_gap_eV": 5.65, "magnetic_order": "none"}, "measured": ["Measured at an unlisted temperature: a = 6.882 Å and c = 6.018 Å (Milligan et al., Inorganica Chimica Acta 60, 39, 1982; COD 1530427). The relaxed volume is 6.4% larger. In the measured cell, the relaxed fractional coordinates put every atom within 0.01 Å of its measured place."], "notes_on_the_results": {"notes": ["Relaxed YPO₄: space group I4_1/amd, 12 atoms in the primitive cell, 12.63 Å³ per atom, 4.03 g/cm³", "Neighbours: Y has 8 O (4 at 2.35 and 4 at 2.43 Å) [distorted YO₈ triangular dodecahedron]. P has 4 O at 1.57 Å. O has 1 P at 1.57 Å and 2 Y at 2.35 and 2.43 Å. The shortest Y–Y distance is 3.83 Å.", "Formation energy: −3.199 eV per atom, from hcp Y (space group P6_3/mmc), black P (space group Cmce; measured enthalpies usually start from red P or else from white P, which lies higher) and O₂ molecules.", "Magnetism: no moments survive from a start with parallel spins.", "Band gap (vdW-DF2): 5.65 eV, direct, at Γ."]}, "run_times": {"this_calculation": ["VASP, vdW-DF2 single point, 2 runs (12 atoms): 47 s (3×3×3 k-mesh, spin-polarised, light settings) and 63 s (5×5×5 k-mesh) on 16 vCPUs (AMD EPYC).", "The learned potential PET-OMat, finite-difference Hessian to precondition DFT's relaxation (12 atoms): 11 s on 4 vCPUs (AMD EPYC).", "VASP, vdW-DF2 relaxation (12 atoms, 3×3×3 k-mesh, 5 steps): 2.3 min on 16 vCPUs (AMD EPYC).", "VASP, vdW-DF2 single point with band energies (12 atoms, 4×4×4 k-mesh, bands at 78 k-points): 3.2 min on 16 vCPUs (AMD EPYC).", "Together these used 2.0 vCPU-hours."]}}